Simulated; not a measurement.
{"formula": "MgMn2Au4Al", "space_group": "P4/mmm", "property": "electric field gradients and quadrupole couplings", "method": {"name": "r²SCAN", "program": "dft", "known_error": "These runs use the DFT code's usual PAW data, as the ground state did."}, "notes": ["The gradients are for atoms at rest. Vzz is the tensor's principal value of largest size. A coupling is the size of eQVzz/h, for the isotope's tabulated quadrupole moment Q (Stone, IAEA, INDC(NDS)-0833, 2021). A site's number counts its element's sites in the structure's order.", "Spin–orbit coupling is left out, which can move the gradients at and beside Au. In our tests it moved some heavy elements' by next to nothing, and Bi's in Bi₂Se₃ by over half.", "The remaining notes are on the crystal's structure and ground state.", "A non-collinear magnetic order, of which none was calculated, may be lower.", "r²SCAN can give a metal moments that are too large, or that the real one lacks, and can choose the wrong order."], "caution": "Some of these results are doubtful; see the notes after them.", "values": {"sites": {"Mg": {"Vzz_1e21_V_per_m2": -0.14, "asymmetry": 0.0, "isotope": "25Mg", "quadrupole_coupling_size_MHz": 0.68, "highest_NQR_line_MHz": 0.204}, "Mn1": {"Vzz_1e21_V_per_m2": -0.57, "asymmetry": 0.0, "isotope": "55Mn", "quadrupole_coupling_size_MHz": 4.51, "highest_NQR_line_MHz": 1.35}, "Mn2": {"Vzz_1e21_V_per_m2": 0.49, "asymmetry": 0.0, "isotope": "55Mn", "quadrupole_coupling_size_MHz": 3.92, "highest_NQR_line_MHz": 1.18}, "Au": {"Vzz_1e21_V_per_m2": 2.34, "asymmetry": 0.81, "Vzz_axis": "at right angles to c", "isotope": "197Au", "quadrupole_coupling_size_MHz": 31.0, "highest_NQR_line_MHz": 17.1}, "Al": {"Vzz_1e21_V_per_m2": 0.28, "asymmetry": 0.0, "isotope": "27Al", "quadrupole_coupling_size_MHz": 0.999, "highest_NQR_line_MHz": 0.3}}}, "structure": {"cell": {"a": 4.527, "c": 6.455}, "sites": [["Mg", "1a", 0, 0, 0], ["Mn", "1b", 0, 0, 0.5], ["Mn", "1c", 0.5, 0.5, 0], ["Au", "4i", 0, 0.5, 0.2579], ["Al", "1d", 0.5, 0.5, 0.5]], "relaxed_in": "r²SCAN", "starting_structure": "a calculated one from the Open Quantum Materials Database"}, "ground_state": {"method": "r²SCAN", "program": "dft", "energy_above_hull_meV_per_atom": 23, "magnetic_order": "antiferromagnetic", "kind_of_order_is_decided_in_this_method": false}, "notes_on_the_results": {"notes": ["At Au, a coarser mesh of k-points changes the gradient by 13%.", "By Löwdin's projections in the DFT code, Au's d orbitals hold 9.71 electrons, and dxy + dx²−y² − (dxz + dyz)/2 − dz² is −0.03, with z along the axis of Vzz. These counts move charge from anions to cations, so they compare only between sites with like neighbours, and to about 0.03 electron. A positive imbalance makes Vzz more positive, but uneven p orbitals, which aren't counted, often outweigh it.", "The gradient at Au is less sure than the known error says. Those of linear gold(I) were 11 to 38% too small, and those of square-planar gold(III) up to 1.9 mm/s off, most of all where the measured one is near zero.", "At Mg, Mn1, Mn2 and Al, a coarser mesh of k-points may change the gradient by up to a quarter, or by 0.04 × 10²¹ V/m² where it is small.", "The gradients are those of the magnetic state, whose order, uneven filling of the orbitals or slight distortion can give a site a gradient or an asymmetry that the structure's symmetry forbids. Where it makes a site's atoms differ, the largest is given. Vzz runs from +2.18 to +2.34 at Au. An NQR line leaves out the hyperfine field of that order, which would split it.", "Where the asymmetry is near 1, Vzz's sign and axis say little.", "The remaining notes are on the crystal's structure and ground state.", "The magnetic order is undecided, since the lowest states are too close to rank with confidence.", "In its magnetic order, a distortion shifts atoms by up to 0.01 Å, which is averaged out in the structure that is given."]}, "run_times": {"this_property": ["r²SCAN single point with electric field gradients (16 atoms, 726 k-points, spin-polarised): 61 s on 16 vCPUs (Intel Xeon).", "r²SCAN single point with electric field gradients on a coarser k-mesh as a check (16 atoms, 324 k-points, spin-polarised): 2.0 min on 4 vCPUs (Intel Xeon).", "r²SCAN single point (16 atoms, 384 k-points, spin-polarised): 47 s on 16 vCPUs (AMD EPYC).", "Together these used 37 vCPU-minutes."]}}